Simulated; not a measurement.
{"material": "CaZrO₃/La₀.₅Y₀.₅InO₃ on La₀.₅Y₀.₅InO₃(001)", "family": "junctions of perovskite oxides", "design": {"substrate": "La0.5Y0.5InO3", "face": "001", "first": "CaZrO3", "second": "La0.5Y0.5InO3"}, "junction": "CaZrO₃/La₀.₅Y₀.₅InO₃ on La₀.₅Y₀.₅InO₃(001)", "structure": "perovskite", "substrate": "La₀.₅Y₀.₅InO₃", "face": "(001)", "method": {"program": "dft", "version": "0.2.0 for most permittivities and relaxations of superlattices", "settings": "PAW at 520 eV. Each layer is relaxed in r²SCAN as a strained bulk crystal. Its band edges are those of a dielectric-dependent hybrid, which is PBE0 with its share of exact exchange set once to the inverse of the layer's electronic permittivity in r²SCAN. r²SCAN adds the shifts from a finer k-mesh and from spin–orbit coupling. The potentials at the atoms of an r²SCAN superlattice line up the two layers, whose middles are held while the interfaces relax, and the barriers are the mean of its two interfaces'."}, "check_against_measurements": {"summary": "The barrier for holes was compared with five measured junctions (Schafranek et al., 2011; Treske et al., 2015; Baniecki et al., 2017; Kim et al., 2019; Hoffmann et al., 2026), which are too few for a verdict. Two of the five are photoemission values that their authors think 0.3 and 0.4 eV too small, and two more junctions were left out since laboratories disagree. Its mean error was 0.58 eV in a value, more than the measured values' mean size of 0.34 eV, and 0.43 eV in a change between two junctions, which beats predicting no change (0.73 eV) only through one of the five. Two barriers calculated as 1.1 eV were measured as 0.16 and 0.30 eV, and one calculated as −0.54 eV as 0.15 eV. HSE06, which hadn't been chosen beforehand, did better on the same five, with 0.37 eV in a value and 0.16 eV in a change. The barrier for electrons did worse than predicting no change, with a mean error of 1.2 eV on six junctions, whose values were derived from valence offsets and gaps, or from tunnelling fits that their authors call underestimates (Kim et al., 2017 and 2019; Cho et al., 2021). Alloys and the gaps are unchecked.", "properties": {"barrier for holes": {"bar": "missed, with too few cases, an error in a change of 0.43 eV, against a bar of 0.35 and 0.73 for predicting no change, and an error in a value of 0.58 eV, against a bar of 0.17", "least_change_taken_as_resolved": "0.75 eV"}}, "failed": {"barrier for electrons": "an error in a change of 0.83 eV, against a bar of 0.13 and 0.27 for predicting no change"}}, "warnings": "An alloy is one small ordered cell, the interfaces are undoped, and the atoms don't vibrate. Whether a layer could be grown, or would relax its strain, separate or take another structure, is untested. Each bulk layer keeps a centre of inversion, so a ferroelectric is calculated unpolarised. The superlattice's free planes can polarise. In five junctions with a titanate, barring their moves in the plane changed the r²SCAN line-up by up to 0.05 eV. Relaxed in the DFT code's r²SCAN, eleven alloys' lattice constants lay from 0.1% below to 0.8% above the interpolated ones, so an alloy's strains can be out by that much. Two B cations in equal amounts are in rock-salt order, whose gap may be far from a random alloy's. The layers share an AO plane at one interface and a BO₂ plane at the other, and the barriers are the mean of the two. Those planes leave no charge even where the cations' valences differ, so any electron gas is left out.", "definitions": "The barrier for electrons is the second layer's conduction edge less the first's, and that for holes is the first's valence edge less the second's. Of the four methods, the last is the result, and the only one that the check against measurements speaks of. The substrate only sets the lattice in the plane. Strain is positive under tension, against a lattice that in an alloy is interpolated linearly between calculated ones.", "barriers_from_the_first_layer_into_the_second_eV": {"r²SCAN": {"electrons": -0.502, "holes": -0.505}, "HSE06": {"electrons": -0.666, "holes": -0.572}, "dielectric-dependent hybrid": {"electrons": -0.709, "holes": -0.594}, "that hybrid with spin–orbit coupling": {"electrons": -0.703, "holes": -0.59}}, "calculated_alignment": "straddling (type I)", "layers": [{"material": "CaZrO₃", "is_an_ordered_model_of_an_alloy": false, "strains_along_the_cell_vectors_in_the_plane_percent": [1.52, 1.52], "principal_strains_in_the_plane_percent": [1.52, 1.52], "strain_along_the_growth_percent": -0.89, "mean_bonds_A": {"Zr–O": 2.111}, "mean_B_O_B_angles_degrees": {"in the plane": 147.7, "across the plane": 143.2}, "electronic_permittivity_r2scan": 4.27, "share_of_exact_exchange": 0.234, "orbitals_of_the_edges_r2scan": {"valence": {"O 2p": 0.991, "Zr 4p": 0.009}, "conduction": {"O 2p": 0.028, "Zr 4d": 0.972}}, "gap_eV": {"r²SCAN": 4.405, "HSE06": 5.464, "dielectric-dependent hybrid": 6.062, "that hybrid with spin–orbit coupling": 6.052}, "structure_before_relaxing_A": {"symbols": ["O", "O", "O", "O", "O", "O", "O", "O", "O", "O", "O", "O", "Zr", "Zr", "Zr", "Zr", "Ca", "Ca", "Ca", "Ca"], "cell": [[5.757, 0.0, 0.0], [0.0, 5.757, 0.0], [0.0, 0.0, 7.9479]], "positions": [[1.295325, 1.583175, -0.198698], [4.173825, 1.295325, 0.198698], [1.583175, 4.461675, -0.198698], [4.461675, 4.173825, 0.198698], [0.28785, 0.0, 1.986975], [2.59065, 2.8785, 1.986975], [1.295325, 1.583175, 4.172648], [4.173825, 1.295325, 3.775253], [1.583175, 4.461675, 4.172648], [4.461675, 4.173825, 3.775253], [-0.28785, 0.0, 5.960925], [3.16635, 2.8785, 5.960925], [0.0, 0.0, 0.0], [2.8785, 2.8785, 0.0], [0.0, 0.0, 3.97395], [2.8785, 2.8785, 3.97395], [2.8785, 0.0, 1.986975], [0.0, 2.8785, 1.986975], [2.8785, 0.0, 5.960925], [0.0, 2.8785, 5.960925]]}, "structure_after_relaxing_A": {"symbols": ["O", "O", "O", "O", "O", "O", "O", "O", "O", "O", "O", "O", "Zr", "Zr", "Zr", "Zr", "Ca", "Ca", "Ca", "Ca"], "cell": [[5.757, 0.0, 0.0], [0.0, 5.757, 0.0], [0.0, 0.0, 7.948582]], "positions": [[1.164437, 1.714404, 7.50472], [4.042937, 1.164096, 0.443863], [1.714063, 4.592904, 7.50472], [4.592563, 4.042596, 0.443863], [0.61855, 0.235323, 1.987146], [2.25995, 3.113823, 1.987146], [1.164437, 1.714404, 4.418154], [4.042937, 1.164096, 3.530428], [1.714063, 4.592904, 4.418154], [4.592563, 4.042596, 3.530428], [5.13845, -0.235323, 5.961437], [3.49705, 2.643177, 5.961437], [-0.0, -0.0, -0.0], [2.8785, 2.8785, -0.0], [0.0, -0.0, 3.974291], [2.8785, 2.8785, 3.974291], [2.939115, -0.259132, 1.987146], [-0.060615, 2.619368, 1.987146], [2.817885, 0.259132, 5.961437], [0.060615, 3.137632, 5.961437]]}}, {"material": "La₀.₅Y₀.₅InO₃", "is_an_ordered_model_of_an_alloy": true, "strains_along_the_cell_vectors_in_the_plane_percent": [0.0, 0.0], "principal_strains_in_the_plane_percent": [0.0, 0.0], "strain_along_the_growth_percent": 0.44, "mean_bonds_A": {"In–O": 2.17}, "mean_B_O_B_angles_degrees": {"in the plane": 141.6, "across the plane": 137.0}, "electronic_permittivity_r2scan": 4.36, "share_of_exact_exchange": 0.229, "orbitals_of_the_edges_r2scan": {"valence": {"O 2p": 0.941, "In 4d": 0.052}, "conduction": {"O 2s": 0.257, "O 2p": 0.148, "In 5s": 0.333, "La 5s": 0.01, "La 6s": 0.143, "Y 4s": 0.006, "Y 5s": 0.097}}, "gap_eV": {"r²SCAN": 3.398, "HSE06": 4.226, "dielectric-dependent hybrid": 4.759, "that hybrid with spin–orbit coupling": 4.759}, "structure_before_relaxing_A": {"symbols": ["O", "O", "O", "O", "O", "O", "O", "O", "O", "O", "O", "O", "In", "In", "In", "In", "La", "Y", "La", "Y"], "cell": [[5.757, 0.0, 0.0], [0.0, 5.757, 0.0], [0.0, 0.0, 8.142]], "positions": [[1.295325, 1.583175, -0.203541], [4.173825, 1.295325, 0.203541], [1.583175, 4.461675, -0.203541], [4.461675, 4.173825, 0.203541], [0.287863, 0.0, 2.0355], [2.590637, 2.8785, 2.0355], [1.295325, 1.583175, 4.274541], [4.173825, 1.295325, 3.867459], [1.583175, 4.461675, 4.274541], [4.461675, 4.173825, 3.867459], [-0.287863, 0.0, 6.1065], [3.166363, 2.8785, 6.1065], [0.0, 0.0, 0.0], [2.8785, 2.8785, 0.0], [0.0, 0.0, 4.071], [2.8785, 2.8785, 4.071], [2.8785, 0.0, 2.0355], [0.0, 2.8785, 2.0355], [2.8785, 0.0, 6.1065], [0.0, 2.8785, 6.1065]]}, "structure_after_relaxing_A": {"symbols": ["O", "O", "O", "O", "O", "O", "O", "O", "O", "O", "O", "O", "In", "In", "In", "In", "La", "Y", "La", "Y"], "cell": [[5.757, 0.0, 0.0], [0.0, 5.757, 0.0], [0.0, 0.0, 8.17775]], "positions": [[1.09892, 1.784112, 7.600979], [4.016213, 1.148228, 0.518042], [1.740787, 4.608772, 7.659708], [4.65808, 3.972888, 0.576771], [0.645577, 0.39198, 2.044437], [2.062054, 3.133154, 2.044437], [1.09892, 1.784112, 4.665646], [4.016213, 1.148228, 3.570833], [1.740787, 4.608772, 4.606917], [4.65808, 3.972888, 3.512104], [5.111423, -0.39198, 6.133312], [3.694946, 2.623846, 6.133312], [-0.0, 0.0, -0.0], [2.8785, 2.8785, -0.0], [-0.0, 0.0, 4.088875], [2.8785, 2.8785, 4.088875], [2.939625, -0.300304, 2.044437], [-0.115959, 2.567547, 2.044437], [2.817375, 0.300304, 6.133312], [0.115959, 3.189453, 6.133312]]}}], "superlattice": {"thicknesses_A": {"CaZrO₃": 21.9, "La₀.₅Y₀.₅InO₃": 26.6}, "atoms_held": [1, 3, 6, 8, 11, 14, 17, 20, 23, 26, 29, 31, 34, 36, 39, 42, 45, 48, 51, 53, 56, 59, 63, 66, 70, 73, 76, 79, 82, 85, 89, 92, 95, 98, 102, 105, 108, 111, 115, 118], "structure_before_relaxing_A": {"symbols": ["O", "O", "O", "O", "O", "O", "O", "O", "O", "O", "O", "O", "O", "O", "O", "O", "O", "O", "O", "O", "O", "O", "O", "O", "O", "O", "O", "O", "O", "O", "O", "O", "O", "Zr", "Zr", "Zr", "Zr", "Zr", "Zr", "Zr", "Zr", "Zr", "Zr", "Zr", "Ca", "Ca", "Ca", "Ca", "Ca", "Ca", "Ca", "Ca", "Ca", "Ca", "Ca", "O", "O", "O", "O", "O", "O", "O", "O", "O", "O", "O", "O", "O", "O", "O", "O", "O", "O", "O", "O", "O", "O", "O", "O", "O", "O", "O", "O", "O", "O", "O", "O", "O", "O", "O", "O", "O", "O", "O", "In", "In", "In", "In", "In", "In", "In", "In", "In", "In", "In", "In", "In", "La", "La", "La", "Y", "Y", "Y", "La", "La", "La", "La", "Y", "Y", "Y"], "cell": [[5.757, 0.0, 0.0], [0.0, 5.757, 0.0], [0.0, 0.0, 48.436288]], "positions": [[1.164437, 1.714404, 47.992426], [1.164437, 1.714404, 7.50472], [1.164437, 1.714404, 15.453302], [4.042937, 1.164096, 8.392445], [4.042937, 1.164096, 16.341027], [1.714063, 4.592904, 47.992426], [1.714063, 4.592904, 7.50472], [1.714063, 4.592904, 15.453302], [4.592563, 4.042596, 8.392445], [4.592563, 4.042596, 16.341027], [0.61855, 0.235323, 1.987146], [0.61855, 0.235323, 9.935728], [0.61855, 0.235323, 17.88431], [2.25995, 3.113823, 1.987146], [2.25995, 3.113823, 9.935728], [2.25995, 3.113823, 17.88431], [1.164437, 1.714404, 4.418154], [1.164437, 1.714404, 12.366736], [1.164437, 1.714404, 20.315318], [4.042937, 1.164096, 3.530428], [4.042937, 1.164096, 11.47901], [4.042937, 1.164096, 19.427592], [1.714063, 4.592904, 4.418154], [1.714063, 4.592904, 12.366736], [1.714063, 4.592904, 20.315318], [4.592563, 4.042596, 3.530428], [4.592563, 4.042596, 11.47901], [4.592563, 4.042596, 19.427592], [5.13845, 5.521677, 5.961437], [5.13845, 5.521677, 13.910019], [3.49705, 2.643177, 5.961437], [3.49705, 2.643177, 13.910019], [3.49705, 2.643177, 21.858601], [-0.0, -0.0, -0.0], [-0.0, -0.0, 7.948582], [-0.0, -0.0, 15.897164], [2.8785, 2.8785, 7.948582], [2.8785, 2.8785, 15.897164], [-0.0, -0.0, 3.974291], [-0.0, -0.0, 11.922873], [-0.0, -0.0, 19.871455], [2.8785, 2.8785, 3.974291], [2.8785, 2.8785, 11.922873], [2.8785, 2.8785, 19.871455], [2.939115, 5.497868, 1.987146], [2.939115, 5.497868, 9.935728], [2.939115, 5.497868, 17.88431], [5.696385, 2.619368, 1.987146], [5.696385, 2.619368, 9.935728], [5.696385, 2.619368, 17.88431], [2.817885, 0.259132, 5.961437], [2.817885, 0.259132, 13.910019], [0.060615, 3.137632, 5.961437], [0.060615, 3.137632, 13.910019], [0.060615, 3.137632, 21.858601], [1.09892, 1.784112, 23.326267], [1.09892, 1.784112, 31.504017], [1.09892, 1.784112, 39.681767], [4.016213, 1.148228, 24.42108], [4.016213, 1.148228, 32.59883], [4.016213, 1.148228, 40.77658], [4.016213, 1.148228, 0.518042], [1.740787, 4.608772, 23.384996], [1.740787, 4.608772, 31.562746], [1.740787, 4.608772, 39.740496], [4.65808, 3.972888, 24.479809], [4.65808, 3.972888, 32.657559], [4.65808, 3.972888, 40.835309], [4.65808, 3.972888, 0.576771], [0.645577, 0.39198, 25.947475], [0.645577, 0.39198, 34.125225], [0.645577, 0.39198, 42.302975], [2.062054, 3.133154, 25.947475], [2.062054, 3.133154, 34.125225], [2.062054, 3.133154, 42.302975], [1.09892, 1.784112, 28.568684], [1.09892, 1.784112, 36.746434], [1.09892, 1.784112, 44.924184], [4.016213, 1.148228, 27.473871], [4.016213, 1.148228, 35.651621], [4.016213, 1.148228, 43.829371], [1.740787, 4.608772, 28.509955], [1.740787, 4.608772, 36.687705], [1.740787, 4.608772, 44.865455], [4.65808, 3.972888, 27.415142], [4.65808, 3.972888, 35.592892], [4.65808, 3.972888, 43.770642], [5.111423, 5.36502, 21.8586], [5.111423, 5.36502, 30.03635], [5.111423, 5.36502, 38.2141], [5.111423, 5.36502, 46.39185], [3.694946, 2.623846, 30.03635], [3.694946, 2.623846, 38.2141], [3.694946, 2.623846, 46.39185], [-0.0, -0.0, 23.903038], [-0.0, -0.0, 32.080788], [-0.0, -0.0, 40.258538], [2.8785, 2.8785, 23.903038], [2.8785, 2.8785, 32.080788], [2.8785, 2.8785, 40.258538], [2.8785, 2.8785, 0.0], [-0.0, -0.0, 27.991913], [-0.0, -0.0, 36.169663], [-0.0, -0.0, 44.347413], [2.8785, 2.8785, 27.991913], [2.8785, 2.8785, 36.169663], [2.8785, 2.8785, 44.347413], [2.939625, 5.456696, 25.947475], [2.939625, 5.456696, 34.125225], [2.939625, 5.456696, 42.302975], [5.641041, 2.567547, 25.947475], [5.641041, 2.567547, 34.125225], [5.641041, 2.567547, 42.302975], [2.817375, 0.300304, 21.8586], [2.817375, 0.300304, 30.03635], [2.817375, 0.300304, 38.2141], [2.817375, 0.300304, 46.39185], [0.115959, 3.189453, 30.03635], [0.115959, 3.189453, 38.2141], [0.115959, 3.189453, 46.39185]]}, "structure_after_relaxing_A": {"symbols": ["O", "O", "O", "O", "O", "O", "O", "O", "O", "O", "O", "O", "O", "O", "O", "O", "O", "O", "O", "O", "O", "O", "O", "O", "O", "O", "O", "O", "O", "O", "O", "O", "O", "Zr", "Zr", "Zr", "Zr", "Zr", "Zr", "Zr", "Zr", "Zr", "Zr", "Zr", "Ca", "Ca", "Ca", "Ca", "Ca", "Ca", "Ca", "Ca", "Ca", "Ca", "Ca", "O", "O", "O", "O", "O", "O", "O", "O", "O", "O", "O", "O", "O", "O", "O", "O", "O", "O", "O", "O", "O", "O", "O", "O", "O", "O", "O", "O", "O", "O", "O", "O", "O", "O", "O", "O", "O", "O", "O", "In", "In", "In", "In", "In", "In", "In", "In", "In", "In", "In", "In", "In", "La", "La", "La", "Y", "Y", "Y", "La", "La", "La", "La", "Y", "Y", "Y"], "cell": [[5.757, 0.0, 0.0], [0.0, 5.757, 0.0], [0.0, 0.0, 48.436288]], "positions": [[1.083739, 1.67979, 47.865431], [1.164437, 1.714404, 7.50472], [1.163883, 1.719102, 15.448382], [4.042937, 1.164096, 8.392445], [4.046649, 1.167429, 16.342218], [1.62503, 4.52943, 47.873941], [1.714063, 4.592904, 7.50472], [1.720503, 4.600234, 15.455687], [4.592563, 4.042596, 8.392445], [4.59913, 4.041211, 16.323274], [0.62163, 0.252319, 1.971786], [0.61855, 0.235323, 9.935728], [0.622208, 0.246916, 17.875088], [2.261135, 3.140361, 2.013727], [2.25995, 3.113823, 9.935728], [2.252662, 3.110816, 17.870404], [1.166509, 1.721273, 4.416309], [1.164437, 1.714404, 12.366736], [1.180714, 1.704725, 20.324448], [4.050416, 1.164806, 3.519636], [4.042937, 1.164096, 11.47901], [4.03276, 1.15287, 19.444222], [1.72692, 4.609813, 4.408927], [1.714063, 4.592904, 12.366736], [1.729756, 4.607594, 20.274471], [4.611898, 4.045004, 3.542782], [4.592563, 4.042596, 11.47901], [4.571618, 4.067654, 19.356864], [5.143285, 5.529454, 5.959717], [5.13845, 5.521677, 13.910019], [3.500039, 2.642143, 5.965098], [3.49705, 2.643177, 13.910019], [3.515472, 2.698472, 21.825705], [-0.0455, -0.034151, 0.024169], [0.0, 0.0, 7.948582], [0.002188, 0.001626, 15.890961], [2.8785, 2.8785, 7.948582], [2.881389, 2.879179, 15.891509], [0.003899, 0.006855, 3.977818], [0.0, 0.0, 11.922873], [-0.009581, -0.005139, 19.85555], [2.886457, 2.87693, 3.961389], [2.8785, 2.8785, 11.922873], [2.895607, 2.896872, 19.857499], [2.920124, 5.46592, 2.023119], [2.939115, 5.497868, 9.935728], [2.936287, 5.497181, 17.867509], [5.745014, 2.63831, 2.007736], [5.696385, 2.619368, 9.935728], [5.708062, 2.624359, 17.858546], [2.818617, 0.263047, 5.963786], [2.817885, 0.259132, 13.910019], [0.059956, 3.139425, 5.957848], [0.060615, 3.137632, 13.910019], [0.064958, 3.118407, 21.995385], [1.178291, 1.697318, 23.37808], [1.09892, 1.784112, 31.504017], [1.097431, 1.783544, 39.682257], [4.03821, 1.130151, 24.387139], [4.016213, 1.148228, 32.59883], [4.018395, 1.152519, 40.787264], [3.941846, 0.971232, 0.349163], [1.824454, 4.654428, 23.515523], [1.740787, 4.608772, 31.562746], [1.74018, 4.609481, 39.744175], [4.688186, 3.937667, 24.462253], [4.65808, 3.972888, 32.657559], [4.652208, 3.975923, 40.841751], [4.723032, 3.947847, 0.407714], [0.641361, 0.381111, 25.985494], [0.645577, 0.39198, 34.125225], [0.642473, 0.39071, 42.305459], [2.065797, 3.122513, 25.978838], [2.062054, 3.133154, 34.125225], [2.0552, 3.127946, 42.305838], [1.096986, 1.780288, 28.57974], [1.09892, 1.784112, 36.746434], [1.098308, 1.764749, 44.944327], [4.016585, 1.152651, 27.468687], [4.016213, 1.148228, 35.651621], [4.008128, 1.13466, 43.842715], [1.728277, 4.597109, 28.533809], [1.740787, 4.608772, 36.687705], [1.722539, 4.590185, 44.872119], [4.650984, 3.975061, 27.415589], [4.65808, 3.972888, 35.592892], [4.649175, 3.964961, 43.780575], [5.183619, 5.480297, 21.838114], [5.102369, 5.362514, 30.044654], [5.111423, 5.36502, 38.2141], [5.136525, 5.397129, 46.414669], [3.699078, 2.620402, 30.042176], [3.694946, 2.623846, 38.2141], [3.675818, 2.630938, 46.390939], [0.026213, -0.030817, 23.938049], [0.0, 0.0, 32.080788], [-0.002055, -1.9e-05, 40.259769], [2.86773, 2.862935, 23.942833], [2.8785, 2.8785, 32.080788], [2.875595, 2.877081, 40.259951], [2.907794, 2.854907, 0.004025], [-0.007818, -0.003699, 28.009075], [0.0, 0.0, 36.169663], [-0.002586, -0.008992, 44.346403], [2.880745, 2.879283, 28.007515], [2.8785, 2.8785, 36.169663], [2.866374, 2.866383, 44.351746], [2.933808, 5.456254, 25.942019], [2.939625, 5.456696, 34.125225], [2.936652, 5.451322, 42.30733], [5.64728, 2.554405, 25.971228], [5.641041, 2.567547, 34.125225], [5.632636, 2.565352, 42.305297], [2.817559, 0.281933, 21.951493], [2.812089, 0.300653, 30.038678], [2.817375, 0.300304, 38.2141], [2.806849, 0.278528, 46.40733], [0.120728, 3.190647, 30.040409], [0.115959, 3.189453, 38.2141], [0.113786, 3.17323, 46.414115]]}}, "run_times": ["r²SCAN relaxation of a strained layer in the DFT code, 4 runs (20 atoms): 49 to 126 s each on 16 vCPUs (Intel Xeon).", "r²SCAN bands and permittivity of a strained layer in the DFT code, 2 runs (20 atoms): 118 to 194 s each on 16 vCPUs (Intel Xeon).", "r²SCAN, HSE06, dielectric-dependent hybrid and spin–orbit levels of a strained layer in the DFT code, 2 runs (20 atoms): 183 to 303 s each on 16 vCPUs (Intel Xeon).", "r²SCAN relaxation of the superlattice (120 atoms): 187 s on 16 vCPUs (AMD EPYC)."]}